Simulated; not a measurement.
{"formula": "KAl(BH4)4", "space_group": "Fddd", "property": "lattice thermal conductivity", "of": {"temperature_K": 300}, "method": {"name": "the phonons' Boltzmann equation with three-phonon, four-phonon and isotope scattering, and wave-like tunnelling between branches, on forces from r²SCAN", "program": "The DFT code, phono3py 4.13 and FourPhonon 1.3, with our own scripts for the force constants", "known_error": "In our tests near 300 K, some in PBEsol, crystals that were too anharmonic for this method or had imaginary modes came out at 0.3 to 4 times the measured value."}, "notes": ["The crystal is taken as perfectly ordered, and any mixing of its elements on one kind of site, as in a solid solution, would usually lower the conductivity, and greatly if their masses differ widely.", "Wavevectors q are in the reciprocal axes of the conventional cell.", "The remaining notes are on the crystal's structure and ground state.", "The gap in r²SCAN is typically 20 to 30% too narrow, by our tests."], "caution": "Some of these results are doubtful; see the notes after them.", "structure": {"origin_choice": 2, "cell": {"a": 9.733, "b": 12.135, "c": 14.653}, "sites": [["K", "8a", 0.125, 0.125, 0.125], ["Al", "8b", 0.125, 0.125, 0.625], ["B", "32h", 0.0233, 0.3074, 0.9774], ["H", "32h", 0.0149, 0.0469, 0.8049], ["H", "32h", 0.013, 0.3437, 0.7914], ["H", "32h", 0.0535, 0.0003, 0.6787], ["H", "32h", 0.1116, 0.279, 0.2909]], "relaxed_in": "r²SCAN", "starting_structure": "a calculated one from the Materials Project"}, "values": {"conductivity_W_per_m_K": null}, "ground_state": {"method": "r²SCAN", "program": "dft", "energy_above_hull_meV_per_atom": 0, "magnetic_order": "none"}, "notes_on_the_results": {"notes": ["The conductivity isn't settled, since the calculation gives its phonons a mean width of 32.9% of their frequencies, counting none as over 100%, which is too wide for the method, whose limit is 8%. That width may be the method's error, since the crystal has stiff bonds, with phonons up to 2583 cm⁻¹, and where such bonds swing, as in a molecular ion, this method can overstate four-phonon scattering. Without four-phonon scattering, whose calculated rates are unsure once they are so high, the mean width would be 5.6%. The fitted force constants give no imaginary phonon.", "The solution itself came to 1.58 W/(m K), as a mean over directions. That and the figures below may be far off, and count as no values. In our tests, crystals that were too anharmonic mostly came out at 0.4 to 0.9 times their measured conductivities, but CuI at 4 times. The force constants were fitted to the forces in 36 randomly displaced supercells, with Born charges found by perturbation theory with r²SCAN.", "By direction, the solution came to 1.67 W/(m K) along a, 1.36 along b and 1.70 along c.", "The heat capacity is 1.67 MJ/(m³ K). In displacements as large as classical thermal motion's, the cubic forces are 19% of the harmonic ones. The strongest bonds set that figure, which says little of a loosely held atom. Over all the modes, most of which carry little heat, the phonons' widths are on average 32.9% of their frequencies, and would be 5.6% without four-phonon scattering. Four-phonon collisions make 23% of the scattering of those that carry the heat.", "Half of the heat is carried by phonons below 34 cm⁻¹, and nine tenths below 75, in a spectrum that reaches 2583 and whose widest gap runs from 1466 to 2232. Half is carried by free paths of over 6.8 nm, in modes that hold 0.61% of the heat capacity. Half is carried by phonons that are faster than 2.5 km/s, and half by those that live longer than 2.5 ps. These medians follow whichever modes still carry the heat, so more scattering can raise them.", "By frequency, 8% of the heat is carried below 20 cm⁻¹, and from there, in steps of 10 cm⁻¹, the shares are 26, 25, 19, 4, 6, 4, 2 and 2%, with 5% above 100. By branch, counted from the lowest at each wavevector, the first 6 carry 32, 26, 23, 2, 4 and 2%, and the other 126 together 11%.", "These are the 8 modes with the largest shares of the heat on this mesh of 180 wavevectors, each with its number of equivalent wavevectors, its frequency, speed and lifetime, and their joint share: branch 1 at q = (1/5, 1/3, 1/3), ×8, 24 cm⁻¹, 2.5 km/s, 4.4 ps, 5.2%; branch 3 at q = (0, 0, 1/3), ×2, 26 cm⁻¹, 3.4 km/s, 7.1 ps, 4.7%; branch 3 at q = (1/5, 0, 1/3), ×4, 44 cm⁻¹, 4.0 km/s, 2.7 ps, 4.2%; branch 3 at q = (1/5, 1/3, 0), ×4, 47 cm⁻¹, 3.7 km/s, 2.5 ps, 4.0%; branch 3 at q = (0, 1/3, 0), ×2, 32 cm⁻¹, 3.4 km/s, 3.9 ps, 3.4%; branch 2 at q = (0, 0, 1/3), ×2, 22 cm⁻¹, 2.8 km/s, 6.6 ps, 3.1%; branch 2 at q = (1/5, 0, 0), ×2, 20 cm⁻¹, 2.9 km/s, 6.4 ps, 2.7%; branch 1 at q = (1/5, 0, 0), ×2, 19 cm⁻¹, 2.7 km/s, 7.2 ps, 2.7%. The modes nearest Γ also stand for the longer waves that the mesh misses, so their shares, and those of the lowest frequencies, depend on the mesh. The four-phonon rates are sampled at random, so the lifetime and share of a mode that is scattered mostly that way can be far off.", "It would be 9% higher without four-phonon scattering, the same with one isotope of each element, and 1% higher by relaxation times. Tunnelling between modes gives 81% of it, or 1.3 W/(m K), which is left out of the shares of the heat above. Our own correction for the longest sound waves, which phono3py's mesh samples poorly, gives 4% of the conductivity. In grains of 100 nm, whose walls scatter every phonon, it is 1.55 W/(m K), or 98% as much. That includes 1.3 W/(m K) of tunnelling, which was calculated again with the walls' scattering added to the modes' widths. Of the heat in those grains, tunnelling aside, half is carried below 36 cm⁻¹ and nine tenths below 78, and the lowest three branches carry 80%. With tunnelling, the conductivity within such a grain is 1.64 W/(m K) along a, 1.33 along b and 1.67 along c. Tunnelling isn't calculated again for the mean values without four-phonon scattering and with one isotope of each element, but is held at 1.3 W/(m K).", "By the fitted force constants, the lowest optical mode at Γ is 55 cm⁻¹, with 46% of its kinetic energy on B, 26% on K and 19% on H; and the lowest mode of the waves that double the cell, at the zone-boundary point q = (1, 0, 0), is 28 cm⁻¹, with 35% of its kinetic energy on K, 32% on B, 21% on Al and 12% on H. Under 40 cm⁻¹ the fit can be off by tens of cm⁻¹, and can hide a weak instability. A mode can be low because its atoms are heavy, so these shares needn't show which atom is held most loosely.", "At 300 K its phonons are strongly damped. Heat then also shifts their frequencies, which is left out, and can change the value by a third or more. The widths and the four-phonon share may be too high, and the conductivity too low, since the crystal has stiff bonds, with phonons up to 2583 cm⁻¹, and where such bonds swing, as in a molecular ion, this method can overstate four-phonon scattering. Hydrogen's zero-point motion is large, and its effect on the force constants is left out. In our test, r²SCAN gave LiH 1.5 times its measured conductivity, and NaH 3 times a pressed pellet's.", "In its harmonic spectrum, by frozen waves, a mode at Γ or on the zone's boundary is too soft, beside the calculation's noise, to be sure of its frequency or that it's real."]}, "run_times": {"this_property": ["Drawing of randomly displaced supercells: 5 s on 4 vCPUs (Intel Xeon).", "r²SCAN single point, 40 runs: from 6 s (132 atoms, 4 k-points) to 35 s (220 atoms, 12 k-points) on 16 vCPUs (AMD EPYC), summing to 9.7 min.", "r²SCAN DFPT permittivity and Born charges with their ground state (44 atoms, 3×3×3 k-mesh, further k-points of its own for the field's response): 11 s on 16 vCPUs (AMD EPYC).", "phono3py and FourPhonon, phonon Boltzmann transport with three-phonon scattering and randomly sampled four-phonon processes, after a fit of force constants to given forces (44 atoms, 180 three-phonon q-points): 13 min on 16 vCPUs (Intel Xeon).", "Together these used 6.1 vCPU-hours."]}}